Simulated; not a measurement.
{"formula": "Mn2CoSn3", "space_group": "Cmmm", "property": "phonon-limited electrical resistivity", "method": {"name": "Harmonic phonons and their coupling to each spin's electrons by linear response in PBEsol, without spin–orbit coupling, and then the Boltzmann equation with the spins held in the ground state's order, whose result our own script scales to the converged plasma energies", "program": "dft", "known_error": "It leaves out magnons and disorder of the spins, and in our tests it gave 0.24 to 0.79 times the measured resistivities of seven magnets that are ordered at 300 K, and Fe's current a polarisation of 21%, against 77% measured in a film (arXiv:2412.20531)."}, "notes": ["The mesh of phonons stands for a supercell 13 Å wide.", "The resistivity that is given without an axis is the inverse of the conductivity's mean over directions, any mean free path is a mean too, and each plasma energy a root mean square.", "Magnons and disorder of the spins are left out. They add to the resistivity and mix the two spins' currents, the more so the nearer the ordering temperature is, which isn't calculated here.", "A magnet's phonons are interpolated plainly, with no correction from the mesh for the Fermi surface, which can put λ a fifth or more off.", "These numbers are for spins that are held in order, which can itself make directions differ. If the real crystal orders only below 300 K, or not at all, then at 300 K its current isn't polarised, and any disordered moments may scatter more than the phonons do.", "It's in PBEsol since we don't run r²SCAN's linear response on magnets.", "The remaining notes are on the crystal's structure and ground state.", "r²SCAN puts the magnetic metals Cr, Fe and Co too low in energy beside many of their compounds, so one that has been made can seem unstable, most of all where that element is among its competing phases. r²SCAN puts grey tin, the reference for Sn, about 0.1 eV per atom too far below white tin, the metal (against the real difference in Mehl et al., arXiv:2010.07168). So a metal's formation energy can be about 0.1 eV too high for each Sn atom, as our fit to measured intermetallics also finds, with a wide scatter. That changes its energy above the hull only where elemental Sn is a competing phase.", "r²SCAN can give a metal moments that are too large, or that the real one lacks, and can choose the wrong order.", "r²SCAN's large moments on Mn made several metals' volumes over 5% too large in our tests."], "caution": "Some of these results are doubtful; see the notes after them.", "values": {"resistivity_300K_microohm_cm": 16, "resistivity_by_axis_300K_microohm_cm": {"a": 47, "b": 71, "c": 6.3}, "current_weighted_mean_free_path_300K_nm": 14, "currents_spin_polarisation_towards_the_majority_percent": 77, "largest_size_of_that_polarisation_along_any_direction_percent": 88, "carriers_by_spin": {"majority": {"plasma_energy_eV": 3.3, "states_at_fermi_level_per_eV_per_atom": 0.15, "electron_phonon_coupling_lambda": 0.16, "transport_electron_phonon_coupling": 0.17}, "minority": {"plasma_energy_eV": 2.0, "states_at_fermi_level_per_eV_per_atom": 0.56, "electron_phonon_coupling_lambda": 0.48, "transport_electron_phonon_coupling": 0.5}}}, "structure": {"cell": {"a": 5.53, "b": 9.229, "c": 4.528}, "sites": [["Mn", "4e", 0.25, 0.25, 0], ["Co", "2a", 0, 0, 0], ["Sn", "2b", 0.5, 0, 0], ["Sn", "4j", 0, 0.1659, 0.5]], "relaxed_in": "r²SCAN", "starting_structure": "a calculated one from the Open Quantum Materials Database"}, "ground_state": {"method": "r²SCAN", "program": "dft", "energy_above_hull_meV_per_atom": 78, "magnetic_order": "ferromagnetic"}, "notes_on_the_results": {"notes": ["The values aren't for the structure given, but for the one to which it relaxes again in PBEsol, where its volume is 9.2% smaller and its cell's proportions change by 2%. The moments within its atoms' spheres are 40% below the ground state's, and its net moment is 4.96 μB per formula unit, against the ground state's 8.05.", "The current is shared between the spins by Ziman's formula, as if only phonons scattered, and no collision flipped a spin. Its polarisation is then +77% in the mean over directions, and runs from +18% to +88% with the direction.", "Any mean free path isn't scaled to the converged plasma energies, and its convergence wasn't checked. With an eighth of the points on the mesh for the Fermi surface, the resistivity differs by up to 3%. For any spin that carries much of the current, the full mesh's density of states is within 3% of the converged one. The phonons' own mesh wasn't refined. The phonons were calculated directly at none of the wavevectors that would double the primitive cell, so an instability there could be missed.", "In PBEsol the crystal relaxed again to a volume 9% smaller than the ground state's. So a difference from a value for the structure given may be partly the structure's."]}, "run_times": {"this_property": ["PBEsol single point, 2 runs (6 atoms, spin-polarised): 13 s (96 k-points) and 18 s (864 k-points) on 4 vCPUs (Intel Xeon).", "PBEsol relaxation (6 atoms, 336 k-points, spin-polarised, 6 steps): 25 s on 4 vCPUs (Intel Xeon 6975P-C).", "PBEsol DFPT electron–phonon coupling with its ground state and Boltzmann resistivity (6 atoms, 9×9×9 k-mesh, 3×3×3 q-mesh, 20×20×20 fine k- and q-mesh, spin-polarised): 45 min on 60 vCPUs (Intel Xeon).", "Together these used 45 vCPU-hours."]}}